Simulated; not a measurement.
{"series": "Ions by the loss of F from SiF(OMe)ₙ, in the gas", "what_changes": "the number of OMe ligands, n", "about": "These values are gathered from the members' own records, and the series may have further members that aren't given here. A pair of members is compared in the methods that have both. The methods disagree on it if two put it in opposite orders, each by more than any stated margin, and it's otherwise too close to tell if one is within that margin. Signs are counted likewise. A percentage is null where the mean size is within the margin. Agreement between methods doesn't show that they're right.", "quantities": [{"quantity": "the threshold at 0 K of dissociative attachment, with the electron on what is lost, in eV", "methods_and_checks": ["A threshold is the least energy that an electron has to bring for the parts at rest, with no barrier or resonance calculated, and a negative one means that the step gives out energy. Single points in PySCF, in a triple-zeta basis with diffuse functions (quadruple zeta for CCSD(T)), on ωB97X-D3(BJ) structures, with a shared spin–orbit shift and, unless the value is vertical, zero-point energy. A member may never have been made. Each ion has the lowest form that any start reached. Other isomers weren't searched for, and may lie lower. Thresholds of attachment aren't checked against measurements."], "members": [{"member": "e⁻ + SiF → Si + F⁻", "ωB97M-V": 2.8, "PBE0-D3(BJ)": 2.72, "r²SCAN-D4": 2.75, "B2GP-PLYP-D3(BJ)": 2.68, "CCSD(T)": 2.7}, {"member": "e⁻ + SiF(OMe) → Si(OMe) + F⁻", "ωB97M-V": 3.25, "PBE0-D3(BJ)": 3.08, "r²SCAN-D4": 3.13, "B2GP-PLYP-D3(BJ)": 3.1, "CCSD(T)": 3.18}, {"member": "e⁻ + SiF(OMe)2 → Si(OMe)2 + F⁻", "ωB97M-V": 1.02, "PBE0-D3(BJ)": 1.31, "r²SCAN-D4": 1.49, "B2GP-PLYP-D3(BJ)": 1.18, "CCSD(T)": 1.17}, {"member": "e⁻ + SiF(OMe)3 → Si(OMe)3 + F⁻", "ωB97M-V": 3.77, "PBE0-D3(BJ)": 3.57, "r²SCAN-D4": 3.59, "B2GP-PLYP-D3(BJ)": 3.65, "CCSD(T)": 3.77}], "agreement": {"margin": 0.05, "all methods": {"on_each_member's_sign": {"agree": 4, "disagree": 0}, "on_each_pair's_order": {"agree": 6, "disagree": 0}}, "PBE0-D3(BJ) against ωB97M-V": {"on_each_member's_sign": {"agree": 4, "disagree": 0}, "on_each_pair's_order": {"agree": 6, "disagree": 0}, "mean_difference": -0.04, "mean_absolute_difference_as_percent_of_the_mean_size": 6.8, "mean_absolute_difference_in_changes_between_members_as_percent_of_their_mean_size": 17.9}, "r²SCAN-D4 against ωB97M-V": {"on_each_member's_sign": {"agree": 4, "disagree": 0}, "on_each_pair's_order": {"agree": 6, "disagree": 0}, "mean_difference": 0.03, "mean_absolute_difference_as_percent_of_the_mean_size": 7.6, "mean_absolute_difference_in_changes_between_members_as_percent_of_their_mean_size": 23.2}, "B2GP-PLYP-D3(BJ) against ωB97M-V": {"on_each_member's_sign": {"agree": 4, "disagree": 0}, "on_each_pair's_order": {"agree": 6, "disagree": 0}, "mean_difference": -0.0575, "mean_absolute_difference_as_percent_of_the_mean_size": 5.1, "mean_absolute_difference_in_changes_between_members_as_percent_of_their_mean_size": 10.7}, "CCSD(T) against ωB97M-V": {"on_each_member's_sign": {"agree": 4, "disagree": 0}, "on_each_pair's_order": {"agree": 6, "disagree": 0}, "mean_difference": -0.005, "mean_absolute_difference_as_percent_of_the_mean_size": 3.0, "mean_absolute_difference_in_changes_between_members_as_percent_of_their_mean_size": 9.4}}}, {"quantity": "the threshold at 0 K of dissociative ionisation, in eV", "methods_and_checks": ["A threshold is the least energy that an electron has to bring for the parts at rest, with no barrier or resonance calculated, and a negative one means that the step gives out energy. Single points in PySCF, in a triple-zeta basis with diffuse functions (quadruple zeta for CCSD(T)), on ωB97X-D3(BJ) structures, with a shared spin–orbit shift and, unless the value is vertical, zero-point energy. A member may never have been made. Each ion has the lowest form that any start reached. Other isomers weren't searched for, and may lie lower. The check that follows covers only the members that are marked as within it. On 16 measured thresholds of dissociative ionisation (of halomethanes, three hydrides and three carbonyls), ωB97M-V is off by a mean of 0.25 eV (2.1%), which passes the limit of 3% that was set beforehand, as do its trends."], "members": [{"member": "e⁻ + SiF → Si⁺ + F + 2 e⁻", "ωB97M-V": 14.03, "PBE0-D3(BJ)": 14.14, "r²SCAN-D4": 14.33, "B2GP-PLYP-D3(BJ)": 14.03, "CCSD(T)": 14.16}, {"member": "e⁻ + SiF(OMe) → Si(OMe)⁺ + F + 2 e⁻", "ωB97M-V": 12.61, "PBE0-D3(BJ)": 12.65, "r²SCAN-D4": 12.79, "B2GP-PLYP-D3(BJ)": 12.61, "CCSD(T)": 12.73}, {"member": "e⁻ + SiF(OMe)2 → Si(OMe)2⁺ + F + 2 e⁻", "ωB97M-V": 12.95, "PBE0-D3(BJ)": 12.95, "r²SCAN-D4": 13.05, "B2GP-PLYP-D3(BJ)": 12.96, "CCSD(T)": 13.11}, {"member": "e⁻ + SiF(OMe)3 → Si(OMe)3⁺ + F + 2 e⁻", "ωB97M-V": 13.06, "PBE0-D3(BJ)": 12.96, "r²SCAN-D4": 13.09, "B2GP-PLYP-D3(BJ)": 12.98, "CCSD(T)": 13.14}], "agreement": {"margin": 0.05, "all methods": {"on_each_member's_sign": {"agree": 4, "disagree": 0}, "on_each_pair's_order": {"agree": 5, "disagree": 0, "too_close_to_tell": 1}}, "PBE0-D3(BJ) against ωB97M-V": {"on_each_member's_sign": {"agree": 4, "disagree": 0}, "on_each_pair's_order": {"agree": 5, "disagree": 0, "too_close_to_tell": 1}, "mean_difference": 0.0125, "mean_absolute_difference_as_percent_of_the_mean_size": 0.5, "mean_absolute_difference_in_changes_between_members_as_percent_of_their_mean_size": 15.3}, "r²SCAN-D4 against ωB97M-V": {"on_each_member's_sign": {"agree": 4, "disagree": 0}, "on_each_pair's_order": {"agree": 5, "disagree": 0, "too_close_to_tell": 1}, "mean_difference": 0.153, "mean_absolute_difference_as_percent_of_the_mean_size": 1.2, "mean_absolute_difference_in_changes_between_members_as_percent_of_their_mean_size": 20.4}, "B2GP-PLYP-D3(BJ) against ωB97M-V": {"on_each_member's_sign": {"agree": 4, "disagree": 0}, "on_each_pair's_order": {"agree": 5, "disagree": 0, "too_close_to_tell": 1}, "mean_difference": -0.0175, "mean_absolute_difference_as_percent_of_the_mean_size": 0.2, "mean_absolute_difference_in_changes_between_members_as_percent_of_their_mean_size": 6.2}, "CCSD(T) against ωB97M-V": {"on_each_member's_sign": {"agree": 4, "disagree": 0}, "on_each_pair's_order": {"agree": 5, "disagree": 0, "too_close_to_tell": 1}, "mean_difference": 0.123, "mean_absolute_difference_as_percent_of_the_mean_size": 0.9, "mean_absolute_difference_in_changes_between_members_as_percent_of_their_mean_size": 5.7}}}, {"quantity": "the threshold at 0 K of dissociative attachment, with the electron on what remains, in eV", "methods_and_checks": ["A threshold is the least energy that an electron has to bring for the parts at rest, with no barrier or resonance calculated, and a negative one means that the step gives out energy. Single points in PySCF, in a triple-zeta basis with diffuse functions (quadruple zeta for CCSD(T)), on ωB97X-D3(BJ) structures, with a shared spin–orbit shift and, unless the value is vertical, zero-point energy. A member may never have been made. Each ion has the lowest form that any start reached. Other isomers weren't searched for, and may lie lower. Thresholds of attachment aren't checked against measurements."], "members": [{"member": "e⁻ + SiF → Si⁻ + F", "ωB97M-V": 4.85, "PBE0-D3(BJ)": 4.5, "r²SCAN-D4": 4.52, "B2GP-PLYP-D3(BJ)": 4.78, "CCSD(T)": 4.64}, {"member": "e⁻ + SiF(OMe) → Si(OMe)⁻ + F", "ωB97M-V": 6.22, "PBE0-D3(BJ)": 5.73, "r²SCAN-D4": 5.78, "B2GP-PLYP-D3(BJ)": 6.07, "CCSD(T)": 6.06}, {"member": "e⁻ + SiF(OMe)3 → Si(OMe)3⁻ + F", "ωB97M-V": 5.57, "PBE0-D3(BJ)": 5.49, "r²SCAN-D4": 5.65, "B2GP-PLYP-D3(BJ)": 5.71, "CCSD(T)": 5.68}], "agreement": {"margin": 0.05, "all methods": {"on_each_member's_sign": {"agree": 3, "disagree": 0}, "on_each_pair's_order": {"agree": 3, "disagree": 0}}, "PBE0-D3(BJ) against ωB97M-V": {"on_each_member's_sign": {"agree": 3, "disagree": 0}, "on_each_pair's_order": {"agree": 3, "disagree": 0}, "mean_difference": -0.307, "mean_absolute_difference_as_percent_of_the_mean_size": 5.5, "mean_absolute_difference_in_changes_between_members_as_percent_of_their_mean_size": 29.9}, "r²SCAN-D4 against ωB97M-V": {"on_each_member's_sign": {"agree": 3, "disagree": 0}, "on_each_pair's_order": {"agree": 3, "disagree": 0}, "mean_difference": -0.23, "mean_absolute_difference_as_percent_of_the_mean_size": 5.1, "mean_absolute_difference_in_changes_between_members_as_percent_of_their_mean_size": 38.0}, "B2GP-PLYP-D3(BJ) against ωB97M-V": {"on_each_member's_sign": {"agree": 3, "disagree": 0}, "on_each_pair's_order": {"agree": 3, "disagree": 0}, "mean_difference": -0.0267, "mean_absolute_difference_as_percent_of_the_mean_size": 2.2, "mean_absolute_difference_in_changes_between_members_as_percent_of_their_mean_size": 21.2}, "CCSD(T) against ωB97M-V": {"on_each_member's_sign": {"agree": 3, "disagree": 0}, "on_each_pair's_order": {"agree": 3, "disagree": 0}, "mean_difference": -0.0867, "mean_absolute_difference_as_percent_of_the_mean_size": 2.9, "mean_absolute_difference_in_changes_between_members_as_percent_of_their_mean_size": 23.4}}}]}